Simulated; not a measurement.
{"formula": "RbLiMo3O10", "space_group": "Pnma", "property": "barrier to an ion's migration", "of": {"ion": "Li", "charge": 1, "mechanism": "vacancy", "path": "the easiest"}, "method": {"name": "HSE06 in a supercell, on paths from nudged elastic bands in the learned potential PET-MAD", "program": "The DFT code, with UPET 0.3.1 and ASE 3.30 for the paths", "known_error": "In our tests on 21 barriers of charged defects in insulators, nearly all of them vacancies, HSE06 missed the measured one by 0.16 eV on average and was too low in 17, where r²SCAN missed by 0.13 eV."}, "notes": ["The barrier is the least energy, above the lowest form of one isolated vacancy, at which the hops that were found join into an endless path. The energy to make the vacancy, its binding to other defects, and zero-point motion are left out.", "The supercell has 120 atoms and repeats every 11.5 Å, with the crystal's lattice held. The vacancy is made by removing Li⁺, against a uniform background charge, so no polaron goes with it. The lattice is r²SCAN's, and HSE06's own could give another barrier. The potential has no notion of charge, so its own energies may be those of another charge.", "The potential's own figures and the size corrections come from structures that the learned potential PET-MAD relaxed and DFT didn't. The potential was trained on r²SCAN, and has no notion of charge.", "Each energy has its own size correction, for the strain between the defect and its periodic copies, which the potential finds in a cell of 240 atoms.", "HSE06 samples the supercell's whole zone with one special k-point.", "The search follows a limited number of forms and hops, and can miss a lower path.", "Fixed settings of the search for hops, unless a run says otherwise: BFGS relaxes the defect's forms to 0.015 eV/Å or for 150 steps, whichever comes first. Each hop is first relaxed halfway along, in up to 5 of the roomiest ways past the atoms in between. Only hops that may bear on a barrier, and a few more, get a band, by one of those ways. Another way gets one only if its middle lies below that band's top, so a lower way can be missed. A band starts with 5 to 9 images between its ends, and has springs of 1 eV/Å² and the improved tangent. FIRE moves it to 0.3 eV/Å or for 25 steps, and then, with its top image climbing and looser limits for the others, to 0.04 eV/Å or for 80 steps. A band that passes a resting place is split there. A top image that hasn't settled is then moved on its own, by BFGS. A hop is given up if its ends relax to other places, if over 0.12 eV/Å is left on its top image, or if an atom jumps over 2.2 Å between images. In a larger cell BFGS relaxes each form and saddle to 0.01 eV/Å or for 110 steps, with a saddle kept from moving along its unstable mode, or along its band if none is found. It counts as lost there if its fastest atom's distance to one of its 4 nearest neighbours changes by over 0.3 Å. Any band still running 120 minutes into the search is stopped, and so is any relaxation at 180 minutes.", "Fixed settings of the denser bands in PET-MAD: up to 12 hops that still have no saddle, and may decide the easiest path or the barrier that was asked for, get such bands from two starts, and keep the lower. Those have 7 to 35 images between their ends, whatever number the run has set, and springs of 5 eV/Å². FIRE moves them whole for up to 250 steps, and only then do their top images climb, by BFGS. They are given up 220 minutes into the search, and in this potential the search's other two limits on time are 180 minutes longer than usual.", "Fixed settings of DFT's correction of a hop: it takes up to 10 quasi-Newton steps, which start from the potential's force constants and move no atom over 0.2 Å. They end once the next is predicted to change the energy by under 0.02 eV, or 0.06 after the last that is allowed, and that change is added. A saddle whose first forces reach 0.15 eV/Å (rms) is also tested by a step off it, if any step is left. HSE06 takes its own such steps after the semilocal functional's, from that one's geometry and force constants wherever it has settled the cell.", "The remaining notes are on the crystal's structure and ground state.", "In a wide-gap oxide of Ti, V, Nb, Ta, Mo or W, the gap in r²SCAN is typically 0 to 15% below the measured edge of absorption, by our tests."], "structure": {"cell": {"a": 8.643, "b": 7.542, "c": 13.705}, "sites": [["Rb", "4c", 0.0966, 0.25, 0.0979], ["Li", "4c", 0.0605, 0.25, 0.8489], ["Mo", "4c", 0.1745, 0.25, 0.5993], ["Mo", "8d", 0.1318, 0.0016, 0.3977], ["O", "4c", 0.1299, 0.25, 0.4339], ["O", "4c", 0.1558, 0.25, 0.7236], ["O", "4c", 0.372, 0.25, 0.5766], ["O", "4c", 0.418, 0.25, 0.9111], ["O", "8d", 0.1008, 0.0323, 0.2765], ["O", "8d", 0.1142, 0.0132, 0.5657], ["O", "8d", 0.1723, 0.0428, 0.9087]], "relaxed_in": "r²SCAN", "starting_structure": "a measured one from the Crystallography Open Database"}, "values": {"barrier_eV": 1.22, "path_crosses_the_crystal": "along b", "hops_calculated_in_DFT": [{"between": "two Li sites", "length_Å": 5.7, "saddle_above_the_lowest_form_eV": 1.22}, {"between": "two Li sites", "length_Å": 5.1, "direction": "in the ac plane", "saddle_above_the_lowest_form_eV": 1.26}], "neighbours_of_the_moving_ion": {"at_the_limiting_saddle": "3 O at 1.89 to 2.18 Å", "nearest_other_atom_there": "O at 2.22 Å", "nearest_O_there_had_they_not_moved": "1.94 to 2.38 Å", "nearest_O_when_it_is_on_its_lattice_site": "4 at 1.90 to 2.01 Å"}, "size_correction_in_the_barrier_eV": 0.01, "by_the_learned_potential_alone": {"barrier_eV": 1.16, "energies_along_the_limiting_hop_without_size_correction_eV": [0.0, 0.14, 0.73, 1.06, 1.14, 1.16, 1.06, 1.07, 0.46, 0.1, 0.0], "limiting_hop_bows_by_Å": 0.8}}, "ground_state": {"method": "r²SCAN", "program": "dft", "energy_above_hull_meV_per_atom": 0, "magnetic_order": "none"}, "notes_on_the_results": {"notes": ["For comparison, r²SCAN by the DFT code puts the limiting saddle 1.18 eV above the same form of the vacancy, with the same correction for the cell's size, where HSE06 has 1.22. r²SCAN's forces were already small for the vacancy, which it left as the potential had relaxed it.", "On the vacancy as the potential had relaxed it, HSE06 found forces of 0.61 eV/Å (rms), and took 1 step, which moved atoms by up to 0.08 Å. On the saddle as r²SCAN had relaxed it, HSE06 found forces of 0.66 eV/Å (rms), and took 1 step, which moved atoms by up to 0.06 Å.", "Of 3 candidate hops, the potential has a finished band for each. With no correction for the cell's size, it has the limiting hop's top at 1.16 eV. The lowest hop that this calculation left to the potential is one of 7.54 Å along b, with its top at 1.53 eV.", "HSE06's barrier was sought only for the easiest path. In the semilocal functional, the easiest path takes 1.18 eV, and joining hops into one network in all three directions takes 1.36 eV, by a calculation that rests partly on structures which only the potential relaxed.", "In the supercell the potential has 1.16 eV for the saddle that limits its own easiest path, and on the same structures, with no atom moved, a second potential, PET-OMat, has 1.20 eV."]}, "run_times": {"this_property": ["HSE06 single point, 9 runs: from 18 s (60 atoms, 2 k-points) to 3.8 min (119 atoms, 1 k-point, charged cell) on 16 vCPUs, summing to 17 min.", "r²SCAN single point (60 atoms, 2 k-points): 11 s on 4 vCPUs (Intel Xeon).", "r²SCAN single point, 5 runs (119 atoms, 1 k-point, charged cell): 9 to 16 s each on 16 vCPUs (AMD EPYC), summing to 66 s.", "The learned potential PET-MAD, relaxations and nudged elastic bands for a vacancy's hops, then single points of the smaller cell in PET-OMat (119 atoms, at least 3 paths, minima and saddles relaxed again with 239 atoms): 16 min on 16 vCPUs (AMD EPYC).", "The learned potential PET-MAD, finite-difference Hessian to precondition DFT's steps, 3 runs (119 atoms): 2.3 to 3.2 min each on 4 vCPUs, summing to 7.8 min.", "Together these used 9.8 vCPU-hours."]}}